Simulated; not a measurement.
{"formula": "Sc3Zr2TaN6", "space_group": "C2/m", "property": "plasma frequency and Fermi velocity", "method": {"name": "r²SCAN", "program": "The DFT code and BoltzTraP2 26.3.1", "known_error": "In our tests on 28 metals, its plasma frequencies missed the measured ones by 13% in the median and were mostly too high, most of all in the magnets Fe and FeSn, at 1.7 and 2.6 times the measured."}, "notes": ["BoltzTraP2 interpolated the bands from 3312 irreducible k-points. The sums over the Fermi surface are at 300 K, without spin–orbit coupling. The plasma frequency is Drude's, unscreened. All electrons are taken to have one mean free path λ, which isn't calculated. Correlations that make electrons heavier are left out."], "structure": {"cell": {"a": 5.5, "b": 9.522, "c": 5.534, "beta": 109.4}, "sites": [["Sc", "2a", 0, 0, 0], ["Sc", "4g", 0, 0.3331, 0], ["Zr", "4h", 0, 0.167, 0.5], ["Ta", "2d", 0, 0.5, 0.5], ["N", "4i", 0.2567, 0, 0.749], ["N", "8j", 0.246, 0.3368, 0.7478]], "relaxed_in": "r²SCAN", "starting_structure": "a calculated one from the Alexandria database"}, "values": {"plasma_frequency_eV": 5.88, "rms_fermi_velocity_1e5_m_per_s": 7.32, "resistivity_times_mean_free_path_1e-16_ohm_m2": 10.9, "lowest_plasma_frequency_eV": 5.28, "highest_plasma_frequency_eV": 6.16, "resistivity_times_mean_free_path_along_best_axis_1e-16_ohm_m2": 10.0, "resistivity_times_mean_free_path_along_worst_axis_1e-16_ohm_m2": 13.1}, "ground_state": {"method": "r²SCAN", "program": "dft", "energy_above_hull_meV_per_atom": 62, "magnetic_order": "none"}, "notes_on_the_results": {"notes": ["The plasma frequency is 5.28 eV at 3° from c and 6.16 across that direction, with a root mean square of 5.88. On their own k-mesh, these sums have 0.28 states per eV and atom at the Fermi level.", "The resistivity times λ is 10.0 × 10⁻¹⁶ Ω m² along b, 10.1 at 4° from the normal to the bc plane and 13.1 at 4° from c, with a harmonic mean of 10.9."]}, "run_times": {"this_property": ["r²SCAN single point with band energies, 8 runs (12 atoms, 288 k-points): from 8 s (bands at 165 k-points) to 28 s (bands at 1,656 k-points) on 16 vCPUs (AMD EPYC), summing to 2.1 min.", "BoltzTraP2, band interpolation and Boltzmann transport, 3 runs (12 atoms, 5 bands): from 7 s (165 irreducible k-points) to 10 s (1,106 irreducible k-points) on 4 vCPUs (AMD EPYC), summing to 26 s.", "BoltzTraP2, band interpolation and Boltzmann transport (12 atoms, 5 bands, 3,312 irreducible k-points): 29 s on 32 vCPUs (AMD EPYC).", "Together these used 51 vCPU-minutes."]}}